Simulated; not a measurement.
{"formula": "CrTi3Te8", "space_group": "R-3m", "property": "relaxed structure and formation energy", "method": {"name": "r²SCAN+rVV10", "program": "dft", "known_error": "On layered crystals in our tests, it missed measured formation enthalpies by 0.08 eV per atom and volumes by 1.9% on average. Its competing phases and elements may have used any of our builds. Put on one zero, their energies agreed within 0.13 meV per atom in nine of ten, but about one magnetic run in fifty ended in another state."}, "notes": ["A learned potential took the relaxation's first steps, and DFT finished it. No distortion of lower symmetry was looked for, except any that an order of spins or orbitals brings, so the crystal may be unstable against one.", "The values with spin–orbit coupling rest on a further run, with no atom moved and the spins started along c. All the others leave it out.", "The hull is built from a list of measured and predicted phases of these elements, in the same method. Most of those were relaxed by a learned potential and then loosely by DFT, which in a few left the potential's cell as it was.", "In our tests the cohesive energies of 22 transition metals missed by 0.4 eV per atom on average, and a compound carries its elements' errors in proportion.", "The states at the Fermi level are averaged over about 0.1 eV.", "A label such as Te1 counts that element's sites, in the structure's order.", "The formation energy is relative to antiferromagnetic bcc Cr, ω-Ti (lower in r²SCAN+rVV10 than its usual form) and trigonal Te.", "Our list of phases has no other structure of this formula, so none was compared.", "r²SCAN+rVV10 can give a metal moments that are too large, or that the real one lacks, and can choose the wrong order."], "structure": {"cell": {"a": 7.513, "c": 20.558}, "sites": [["Cr", "3a", 0, 0, 0], ["Ti", "9e", 0.5, 0, 0], ["Te", "6c", 0, 0, 0.25], ["Te", "18h", 0.1649, 0.8351, 0.0824]], "relaxed_in": "r²SCAN+rVV10", "before_relaxation": {"source": "a calculated one from the Alexandria database", "space_group": "R-3m", "cell": {"a": 7.463, "c": 21.965}, "sites": [["Cr", "3a", 0, 0, 0], ["Ti", "9e", 0.5, 0, 0], ["Te", "6c", 0, 0, 0.2535], ["Te", "18h", 0.1642, 0.8358, 0.0785]]}}, "values": {"formation_energy_eV_per_atom": -0.705, "energy_above_hull_meV_per_atom": 13, "cohesive_energy_eV_per_atom": 3.92, "band_gap_eV": 0.0, "states_at_fermi_level_per_eV_per_atom": 0.29, "unenhanced_sommerfeld_coefficient_mJ_per_K2_per_mol_of_atoms": 0.68, "density_g_per_cm3": 6.03, "volume_Å3_per_atom": 27.91, "magnetic_order": "antiferromagnetic", "kind_of_order_is_decided_in_this_method": true, "net_moment_μB_per_formula_unit": 0.0, "formation_energy_with_spin_orbit_eV_per_atom": -0.704, "band_gap_with_spin_orbit_eV": 0.0, "states_at_fermi_level_with_spin_orbit_per_eV_per_atom": 0.27, "dimensions_of_bonding": 2, "is_polar": false, "nearest_neighbours_Å": {"Cr–Te": 2.73, "Ti–Te": 2.76}, "neighbours": {"Cr": "6 Te at 2.73 Å [CrTe₆ octahedron, angles 86 to 94°]", "Ti": "6 Te at 2.76 Å [TiTe₆ octahedron, angles 86 to 94°]", "Te1": "3 Ti at 2.76 Å", "Te2": "1 Cr at 2.73 Å and 2 Ti at 2.76 Å"}, "shortest_distances_of_other_pairs_Å": {"Cr–Ti": 3.76, "Ti–Ti": 3.76}, "lowest_mixture_of_other_formulas": [{"formula": "TiTe2", "space_group": "P-3m1", "share_of_atoms": 0.75, "formation_energy_eV_per_atom": -0.83, "structure_is_from": "the Materials Project"}, {"formula": "Cr5Te8", "space_group": "C2/m", "share_of_atoms": 0.217, "formation_energy_eV_per_atom": -0.442, "structure_is_from": "the Materials Project"}, {"formula": "Te", "share_of_atoms": 0.033}], "energy_above_that_mixture_meV_per_atom": 13}, "notes_on_the_results": {"notes": ["Through its 6 Te, Cr shares edges with 6 Ti. Through its 6 Te, Ti shares edges with 2 Cr and 4 Ti.", "The strongest bonds, judged by their lengths, form layers, and the shortest contact between those is Te–Te at 4.06 Å.", "The relaxed crystal is itself among the listed phases, one from Alexandria."]}, "run_times": {"relaxation_and_ground_state": ["The learned potential PET-OMat, first guess at the structure, which DFT may not use (12 atoms): 11 s on 4 vCPUs (AMD EPYC).", "r²SCAN+rVV10 single point, 11 runs: from 14 s (12 atoms, 162 k-points, light settings) to 2.0 min (24 atoms, 100 k-points, spin-polarised, light settings) on 4 vCPUs, summing to 8.8 min.", "r²SCAN+rVV10 relaxation (12 atoms, 5×5×5 k-mesh, spin-polarised, 7 steps): 3.8 min on 4 vCPUs (AMD EPYC 7R43).", "r²SCAN+rVV10 relaxation, 2 runs (spin-polarised): 26 s (12 atoms, 320 k-points, 5 steps) and 98 s (24 atoms, 160 k-points, 4 steps) on 16 vCPUs (AMD EPYC).", "r²SCAN+rVV10 single point with band energies (24 atoms, 160 k-points, bands at 124 k-points, spin-polarised): 2.5 min on 16 vCPUs (AMD EPYC).", "r²SCAN+rVV10 single point with density of states (24 atoms, 36 k-points, 288-point k-mesh for the density of states, spin-polarised): 57 s on 16 vCPUs (AMD EPYC).", "r²SCAN+rVV10+SOC single point with density of states (24 atoms, 36 k-points, 288-point k-mesh for the density of states): 3.1 min on 16 vCPUs (AMD EPYC).", "Together these used 3.1 vCPU-hours."]}}